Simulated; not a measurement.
{"material": "ZrO2 with Al on 6.25% of the cation sites, compensating vacancies on 1.56% of the O sites and uncompensated vacancies on 3.12% of the O sites, stress-free", "series": ["ZrO2 with 2 Al on cation sites, 1 anion vacancy and n uncompensated anion vacancies, in a cell of 32 formula units, stress-free: the number n changes", "Fluorite oxides with 2 Al on cation sites, 1 anion vacancy and 2 uncompensated anion vacancies, in a cell of 32 formula units, stress-free: the host changes", "ZrO2 with 2 X on cation sites, 1 anion vacancy and 2 uncompensated anion vacancies, in a cell of 32 formula units, stress-free: the element X changes"], "method": "Plane-wave PAW DFT in our DFT code, with static nuclei, in a neutral periodic cell of 32 formula units, Zr30Al2O61. Structures were searched with the learned potential PET-MAD, which also proposed the steps, and relaxed on r²SCAN+rVV10's forces at the k-point (¼, ¼, ¼). Values in r²SCAN, PBEsol and LDA are each relaxed again in that functional, on its own lattice, and HSE06's are single points on the r²SCAN+rVV10 structures. Energies, gaps and charges are taken on four k-points that include Γ, after a search for lower electronic states, which also tries spin in the main method, and in the others if the gap is narrow. A gap is between the last filled and the first empty level there, a defect's included. The smooth cutoff is centred at 570 eV, or 510 eV in HSE06. The cell's edges are free and its angles held. The polar phase's long axis is a, its polar and spacer layers alternate along b, and its polar axis is c. Space groups are those of the pure oxides. The starting state was tested for a plateau by relaxing its atoms further, towards 0.001 eV/Å, and then its cell if they moved, and any fall of over 0.5 meV per formula unit was kept. The reversed states and any minimum on a route weren't tested so. The cations are in one fixed quasi-random arrangement. Coordinations are Hoppe's effective ones, with their weighted bond lengths. The dopants' and vacancies' sites aren't searched again in the reversed state, so it can differ in energy. Uniform reversal is a climbing elastic band on which the rows of anions along c are held in step, as is the ions' net shift along a and b. The atoms are otherwise free. A barrier is its top over the starting state. That top wasn't tested for a second unstable direction, so a lower way may lie beside it. The polarisation is half the charge that a reversal moves along c, by Berry phases. Those phases, and the images' and the reversed state's energies, are at (¼, ¼, ¼). The steepest slope is the field along c at which the band's own path would run downhill throughout. Nothing is relaxed in a field, so it only estimates the intrinsic coercive field. Real films switch by nuclei and moving walls, at lower fields.", "known_errors": ["The checks against measurements give mean differences, for r²SCAN+rVV10 unless another method is named. Our marks were set beforehand. A value's is in brackets, and changes between compositions or stresses have to be within 50% of their size, with 80% going the right way.", "The polarisation by the tetragonal route, against spontaneous ones inferred from Y-doped HfO2 films: 12% off on 3 values (mark 20%). This met our marks.", "That polarisation, against √3 times the remanent one of (111) HfO2 films with Ce, Y or Zr: 2.1 times as large on 5 values (mark 20%); the changes are 46% off; 2 of 2 go the right way. This missed our marks. A remanent value counts only the part of a film that is polar and switches.", "The steepest slope of a uniform reversal's energy against its polarisation, on the route where it's least, against the coercive fields along c of (111) HfO2 films with Ce, Y or Zr: 7.7 times as large on 5 values (mark 50%). This missed our marks. Films switch by nuclei and moving walls.", "Barriers have no measured values. Other dopants weren't checked, nor the effects of vacancies or strain.", "VASP's r²SCAN+rVV10 differs by 4% on 22 barriers (of 74 meV per formula unit on average).", "In undoped crystals, on 24 barriers (of 106 meV per formula unit on average), the differences from the RPA are 5% for r²SCAN+rVV10, 7% for r²SCAN, 5% for PBEsol, 9% for LDA and 12% for HSE06.", "The free path is searched twice, the second time harder, and the lower sound one is kept. ", "Our DFT code warns that the Berry phases' mesh is coarse, but 2×2×4 k-points changed 15 polarisations by 0.3% at most.", "Another quasi-random arrangement of the dopants changed 48 uniform barriers by 11% on average, and 37 meV per formula unit at most."], "doubts": ["Some of these results are doubtful; see the notes after them."], "starting_state": {"r²SCAN+rVV10": {"a_b_c_A": [5.244, 5.035, 5.045], "volume_per_cation_site_A3": 33.3, "by_element": {"Al": {"coordination": 5.0, "bond_A": 1.888, "bader_charge_e": 2.59}, "Zr": {"coordination": 6.4, "bond_A": 2.139, "bader_charge_e": 2.61}, "O": {"coordination": 3.3, "bond_A": 2.117, "bader_charge_e": -1.37}}, "mean_anion_shifts_from_fluorite_A": {"tetragonal_along_a": 0.359, "polar_along_c": 0.254, "antipolar_along_c": 0.262}}, "gap_eV": {"r²SCAN+rVV10": 1.04, "HSE06": 1.62}}, "uniform_reversal": {"by the tetragonal structure": {"motion": "The threefold oxygens go back through their fluorite sites, and the same layers end polar.", "barrier_meV_per_formula_unit": {"r²SCAN+rVV10": 73.6, "PBEsol": 70.1, "HSE06": 69.7}, "polarisation_uC_per_cm2": {"r²SCAN+rVV10": 48.8, "PBEsol": 50.5}, "reversed_state's_energy_meV_per_formula_unit": {"r²SCAN+rVV10": 72.3, "PBEsol": 66.6}, "no_field": "In r²SCAN+rVV10 and PBEsol the band takes another way, or is too irregular for one.", "r²SCAN+rVV10": {"band": "It began as a straight one by the undistorted tetragonal structure, since a band by way of the relaxed tetragonal minimum was higher.", "anions'_mean_travel_against_the_cations_A": 0.499, "effective_charge_of_an_anion_over_that_travel_e": -2.13, "images": {"charge_switched_uC_per_cm2": [0.0, 5.5, 11.3, 17.3, 23.7, 30.6, 39.6, 36.6, 43.1, 50.4, 63.3, 72.5, 78.2, 85.0, 90.3, 97.6], "energy_meV_per_formula_unit": [0.0, 4.0, 13.2, 21.8, 25.7, 24.3, 23.2, 28.5, 39.2, 27.5, 41.6, 57.0, 65.4, 72.4, 73.5, 72.3], "largest_force_left_eV_per_A": 0.79}}, "top": {"r²SCAN+rVV10": {"a_b_c_A": [5.243, 5.058, 5.054], "volume_per_cation_site_A3": 33.51, "by_element": {"Al": {"coordination": 4.7, "bond_A": 1.902, "bader_charge_e": 2.58}, "Zr": {"coordination": 6.2, "bond_A": 2.134, "bader_charge_e": 2.61}, "O": {"coordination": 3.2, "bond_A": 2.114, "bader_charge_e": -1.37}}, "mean_anion_shifts_from_fluorite_A": {"tetragonal_along_a": 0.345, "polar_along_c": -0.202, "antipolar_along_c": -0.187}}, "gap_eV": {"r²SCAN+rVV10": 0.95, "HSE06": 1.51}}}, "with the layers changing roles": {"motion": "The spacer layers turn polar as the polar ones turn into spacers. Halfway is the Pbcn structure, or the tetragonal one where the antipolar shift vanishes.", "no_band_to_a_reversed_state": "In r²SCAN+rVV10 the reversed state relaxed to a structure nearer to the tetragonal phase. It ended 0.15 Å rms from the pure tetragonal phase, with 0 atoms over 0.7 Å from its sites, and 10% of the way to the polar phase."}, "across the cation planes": {"motion": "The threefold oxygens go on through a plane of cations, by the Pbcm structure. That moves charge the opposite way to the other two routes.", "barrier_meV_per_formula_unit": {"r²SCAN+rVV10": 139.1, "r²SCAN": 150.9, "PBEsol": 134.3, "LDA": 130.1, "HSE06": 166.4}, "polarisation_uC_per_cm2": {"r²SCAN+rVV10": 71.0, "r²SCAN": 72.3, "PBEsol": 70.0, "LDA": 70.4}, "steepest_slope_as_a_field_there_and_back_MV_per_cm": {"r²SCAN+rVV10": [16.5, 12.3], "r²SCAN": [17.5, 13.3], "PBEsol": [17.1, 12.4], "LDA": [16.2, 12.6]}, "reversed_state's_energy_meV_per_formula_unit": {"r²SCAN+rVV10": 57.7, "r²SCAN": 55.0, "PBEsol": 48.5, "LDA": 52.7}, "r²SCAN+rVV10": {"anions'_mean_travel_against_the_cations_A": 0.764, "effective_charge_of_an_anion_over_that_travel_e": -2.03, "images": {"charge_switched_uC_per_cm2": [0.0, 7.1, 17.5, 32.8, 51.8, 77.1, 94.2, 110.2, 124.2, 134.6, 142.1], "energy_meV_per_formula_unit": [0.0, 7.3, 34.4, 85.3, 123.1, 139.2, 133.9, 117.2, 85.4, 63.1, 57.7], "largest_force_left_eV_per_A": 0.06}}, "top": {"r²SCAN+rVV10": {"a_b_c_A": [5.268, 4.981, 4.957], "volume_per_cation_site_A3": 32.52, "by_element": {"Al": {"coordination": 4.3, "bond_A": 1.884, "bader_charge_e": 2.45}, "Zr": {"coordination": 6.1, "bond_A": 2.134, "bader_charge_e": 2.6}, "O": {"coordination": 3.1, "bond_A": 2.104, "bader_charge_e": -1.36}}, "mean_anion_shifts_from_fluorite_A": {"tetragonal_along_a": 0.39, "polar_along_c": 0.657, "antipolar_along_c": 0.662}, "bader_electrons_in_basins_with_no_nucleus": 0.18}, "gap_eV": {"r²SCAN+rVV10": 1.3, "HSE06": 1.9}}}}, "easiest_uniform_route": {"r²SCAN+rVV10": "by the tetragonal structure", "PBEsol": "by the tetragonal structure", "HSE06": "by the tetragonal structure"}, "lowest_free_path_found": {"no_result": "PET-MAD would relax an uncompensated vacancy as a charged one, so it searched for a free path with those filled. "}, "changes": {"from": "ZrO2 with Al on 6.25% of the cation sites and compensating vacancies on 1.56% of the O sites, stress-free", "the barrier to uniform reversal across the cation planes, in meV per formula unit": {"r²SCAN+rVV10": 12.5, "r²SCAN": 11.2, "PBEsol": 7.8, "LDA": 8.0, "HSE06": 8.4, "methods_agree_on_the_sign": "yes"}, "the polarisation that reverses across the cation planes, in μC/cm²": {"r²SCAN+rVV10": -2.8, "r²SCAN": -2.9, "PBEsol": -2.2, "LDA": -1.9, "methods_agree_on_the_sign": "yes"}}, "r²SCAN+rVV10_structure_at_the_top_by_the_tetragonal_structure": {"cell_A": [[10.487, 0.0, 0.0], [0.0, 10.117, 0.0], [0.0, 0.0, 10.108]], "fractional_positions": {"Al": "0.9757 0.9929 0.0223; 0.2390 0.5129 0.2758", "Zr": "0.9895 0.0102 0.5326; 0.0155 0.2435 0.2735; 0.0145 0.2361 0.7889; 0.9869 0.5084 0.0291; 0.9920 0.5054 0.5269; 0.0154 0.7487 0.2726; 0.0061 0.7493 0.7764; 0.2622 0.0079 0.2811; 0.2521 0.0061 0.7833; 0.2454 0.2565 0.0397; 0.2393 0.2546 0.5222; 0.2572 0.5095 0.7828; 0.2318 0.7619 0.0135; 0.2401 0.7417 0.5221; 0.4872 0.0030 0.0315; 0.4836 0.0064 0.5368; 0.5171 0.2365 0.2857; 0.5129 0.2367 0.7817; 0.4954 0.4862 0.0233; 0.4850 0.4977 0.5270; 0.5170 0.7450 0.2881; 0.5117 0.7404 0.7807; 0.7704 0.0024 0.2772; 0.7621 0.0073 0.7853; 0.7476 0.2340 0.0272; 0.7381 0.2402 0.5315; 0.7655 0.5051 0.2833; 0.7619 0.5025 0.7786; 0.7327 0.7382 0.0321; 0.7390 0.7403 0.5342", "O": "0.1589 0.1332 0.1666; 0.1108 0.1184 0.4068; 0.1389 0.1154 0.6565; 0.0985 0.0985 0.9185; 0.0789 0.3570 0.1135; 0.1765 0.3661 0.3613; 0.0744 0.3498 0.6185; 0.1729 0.3519 0.8718; 0.1490 0.6196 0.1556; 0.1094 0.6166 0.4009; 0.1402 0.6130 0.6510; 0.1059 0.6211 0.9014; 0.0737 0.8665 0.1032; 0.1726 0.8532 0.3644; 0.0813 0.8543 0.6183; 0.3975 0.1367 0.1548; 0.3612 0.1308 0.4071; 0.3871 0.1413 0.6571; 0.3562 0.1345 0.9084; 0.3296 0.4309 0.1320; 0.4265 0.3759 0.3846; 0.3220 0.4058 0.6203; 0.4178 0.3921 0.8661; 0.3547 0.6257 0.3643; 0.3886 0.6426 0.6456; 0.3607 0.6338 0.9177; 0.3314 0.8915 0.1250; 0.4228 0.8917 0.3751; 0.3214 0.9021 0.6174; 0.4059 0.8888 0.8731; 0.6478 0.1004 0.1511; 0.6140 0.1022 0.4055; 0.6377 0.1087 0.6551; 0.6118 0.1040 0.9033; 0.5725 0.3302 0.1074; 0.6785 0.3445 0.3616; 0.5761 0.3471 0.6180; 0.6719 0.3477 0.8670; 0.6238 0.6002 0.1551; 0.6111 0.6078 0.4071; 0.6390 0.6093 0.6558; 0.6091 0.6056 0.9018; 0.5698 0.8385 0.1147; 0.6777 0.8434 0.3606; 0.5750 0.8472 0.6168; 0.6696 0.8464 0.8677; 0.9055 0.1281 0.1327; 0.8632 0.1435 0.3985; 0.8873 0.1392 0.6593; 0.8249 0.3978 0.1164; 0.9280 0.4046 0.3597; 0.8234 0.4020 0.6092; 0.9203 0.3933 0.8706; 0.8866 0.6379 0.1520; 0.8614 0.6434 0.4016; 0.8902 0.6370 0.6517; 0.8571 0.6394 0.9012; 0.8265 0.8952 0.1089; 0.9298 0.9049 0.3636; 0.8296 0.8982 0.6155; 0.9293 0.9110 0.8664"}}, "notes_on_the_results": {"doubts": ["In r²SCAN, the reversed state of the route by the tetragonal structure relaxed to a structure nearer to the tetragonal phase. It ended 0.17 Å rms from the pure tetragonal phase, with 0 atoms over 0.7 Å from its sites, and 9% of the way to the polar phase.", "In LDA, the reversed state of the route by the tetragonal structure relaxed to a structure nearer to the tetragonal phase. It ended 0.14 Å rms from the pure tetragonal phase, with 0 atoms over 0.7 Å from its sites, and 12% of the way to the polar phase."]}, "run_times": ["tighter r²SCAN+rVV10 relaxations of the phases in our DFT code, 4 runs (93 atoms): 75 to 294 s each on 8 vCPUs (Intel Xeon).", "one route's r²SCAN+rVV10 relaxations and elastic bands in our DFT code, with starts and steps from PET-MAD, 4 runs (93 atoms): 503 to 18,992 s each on 8 vCPUs (AMD EPYC, Intel Xeon).", "a search for paths with PET-MAD, and its r²SCAN+rVV10 saddles in our DFT code, 2 runs (93 atoms): 902 to 1,889 s each on 16 vCPUs (Intel Xeon).", "r²SCAN+rVV10 single points in our DFT code, with a search for lower electronic states and Bader charges (93 atoms): 5,785 s on 8 vCPUs (Intel Xeon).", "the phases, bands and saddle relaxed again in r²SCAN, in our DFT code, with steps from PET-MAD (93 atoms): 4,537 s on 8 vCPUs (Intel Xeon).", "tighter r²SCAN relaxations of the phases in our DFT code (93 atoms): 391 s on 8 vCPUs (AMD EPYC).", "r²SCAN single points in our DFT code, with a search for lower electronic states (93 atoms): 693 s on 8 vCPUs (Intel Xeon).", "the phases, bands and saddle relaxed again in PBEsol, in our DFT code, with steps from PET-MAD (93 atoms): 6,123 s on 8 vCPUs (Intel Xeon).", "tighter PBEsol relaxations of the phases in our DFT code (93 atoms): 512 s on 8 vCPUs (Intel Xeon).", "PBEsol single points in our DFT code, with a search for lower electronic states (93 atoms): 581 s on 8 vCPUs (Intel Xeon).", "the phases, bands and saddle relaxed again in LDA, in our DFT code, with steps from PET-MAD (93 atoms): 1,934 s on 8 vCPUs (Intel Xeon).", "tighter LDA relaxations of the phases in our DFT code (93 atoms): 266 s on 8 vCPUs (Intel Xeon).", "LDA single points in our DFT code, with a search for lower electronic states (93 atoms): 748 s on 8 vCPUs (Intel Xeon).", "HSE06 single points in our DFT code, with a search for lower electronic states (93 atoms): 8,216 s on 16 vCPUs (Intel Xeon).", "r²SCAN+rVV10 single points in our DFT code, with a search for lower electronic states and Berry phases (93 atoms): 2,602 s on 8 vCPUs (Intel Xeon).", "r²SCAN single points in our DFT code, with a search for lower electronic states and Berry phases (93 atoms): 564 s on 8 vCPUs (AMD EPYC 9755).", "PBEsol single points in our DFT code, with a search for lower electronic states and Berry phases (93 atoms): 2,545 s on 8 vCPUs (Intel Xeon).", "LDA single points in our DFT code, with a search for lower electronic states and Berry phases (93 atoms): 352 s on 8 vCPUs (Intel Xeon).", "HSE06 single points in our DFT code, with a search for lower electronic states (93 atoms): 32 s on one H100."]}